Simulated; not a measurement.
{"formula": "Sr3Ca3SnS8", "space_group": "R-3m", "property": "band gap", "method": {"name": "HSE06, without phonons or spin–orbit coupling, but for the values that name the coupling", "program": "dft", "known_error": "In our tests on 150 semiconductors to which it gave 1 to 4 eV, HSE06 missed the measured gap by 0.3 eV on average, and was up to about 1 eV too narrow in ionic ones."}, "notes": ["The change that spin–orbit coupling makes to the gap is from HSE06 made self-consistent with it."], "structure": {"cell": {"a": 8.135, "c": 20.4}, "sites": [["Sr", "9d", 0.5, 0, 0.5], ["Ca", "9e", 0.5, 0, 0], ["Sn", "3a", 0, 0, 0], ["S", "6c", 0, 0, 0.2545], ["S", "18h", 0.1533, 0.8467, 0.0721]], "relaxed_in": "r²SCAN+rVV10", "starting_structure": "a calculated one from the Alexandria database"}, "values": {"band_gap_eV": 2.09, "gap_type": "direct", "valence_top_at": "Γ", "conduction_bottom_at": "Γ", "least_direct_gap_eV": 2.09, "band_gap_with_spin_orbit_eV": 2.05, "least_direct_gap_with_spin_orbit_eV": 2.05}, "ground_state": {"method": "r²SCAN+rVV10", "program": "dft", "energy_above_hull_meV_per_atom": 38, "band_gap_eV": 1.44, "band_gap_with_spin_orbit_eV": 1.41, "magnetic_order": "none"}, "run_times": {"this_property": ["HSE06 single point with band energies (15 atoms, 50 k-points, bands at 2 k-points): 34 s on 16 vCPUs (AMD EPYC).", "HSE06 single point (15 atoms, 2×2×2 k-mesh): 13 s on 16 vCPUs (AMD EPYC).", "HSE06+SOC single point (15 atoms, 2×2×2 k-mesh): 35 s on 16 vCPUs (AMD EPYC).", "Together these used 22 vCPU-minutes."]}}